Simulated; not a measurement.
{"reaction": "RhCp(CO)(N2) → RhCp(CO) + N2", "what": "Loss of N2 from carbonyl(cyclopentadienyl)(dinitrogen)rhodium as a neutral molecule, in the gas", "ligands": {"Cp": "cyclopentadienyl", "CO": "carbonyl", "N2": "dinitrogen"}, "about": "Each species is calculated as one uncharged molecule in vacuum, in its lowest form found, whatever its form in a real solid, liquid or vapour. Molecules are chosen to fill series, and some have never been made.", "series": ["Loss of N2 from MCp(CO)(N2) as a neutral molecule, in the gas", "Loss of L from RhCp(CO)L as a neutral molecule, in the gas"], "method": {"program": "The DFT code, in Gaussian basis sets, with all electrons and scalar relativity (X2C).", "structures": "Shapes, conformers and spins were searched with the learned potential OrbMol-v2. The lowest few of each spin were then relaxed in PBE0-D3(BJ), which also gave the harmonic vibrations. That used x2c-TZVPPall on C and H, and the energies' basis on other atoms.", "energies": "Single points on those structures, each with a search for lower electronic states, in x2c-TZVPPall (quadruple zeta from K on) with added diffuse functions, and with no counterpoise correction. Open shells are unrestricted, and so is a singlet where that lowers it. Each species has the spin that is lowest in ωB97M-V, which is the main method. ωB97M(2) is a double hybrid. Its second-order term can fail badly for a partly filled d shell, above all in the first row.", "CCSD(T)": "On restricted Hartree–Fock orbitals, in x2c-TZVPPall, plus MP2's change on going to x2c-QZVPPall with added diffuse functions. Hf to Hg instead have cc-pwCVTZ-PP and cc-pwCVQZ-PP, with core potentials. The valence is correlated, with any shells just under it, and the rest is frozen. It isn't extrapolated to a complete basis.", "thermal_terms": "An ideal gas at 1 bar, of rigid rotors with PBE0-D3(BJ)'s unscaled harmonic vibrations. The entropy of modes under about 100 cm⁻¹ is damped by Grimme's formula. Only one conformer counts, so entropies and free energies of floppy molecules are rough. All the methods share these terms, and the spin–orbit shift.", "charges_and_bond_orders": "Intrinsic charges and spin populations come from the DFT code's own form of intrinsic atomic orbitals, and bond orders are Wiberg–Mayer indices in similar orbitals.", "spin_orbit_coupling": "Its shift is that of self-consistent two-component PBE0, in a triple-zeta basis with spin–orbit core potentials on heavy atoms. A light degenerate radical has its first-order lowering instead, and a free F, Cl or Br atom has its hydride's shift plus that lowering (an atom's from the DFT code's built-in PBE atom)."}, "check_against_measurements": "This reaction counts as unchecked, as the check had too few cases like it. On 25 measured binding enthalpies of neutral ligands (mostly CO on transition metals, and amines and ethers on group 13), ωB97M-V is off by a mean of 13 kJ/mol (12%), and misses the marks that were set beforehand.", "check_of_the_search": "Of 139 random reactions that were searched again, with 2.5 times the effort and other random starts, 0 of 263 species and 2 of 32 saddles came out over 4 kJ/mol lower. The largest fall in a barrier was 41 kJ/mol (13%). The reaction enthalpies moved by a mean of 0.1 kJ/mol (0.04%). That leaves out 1 whose repeat hadn't ended.", "doubts": ["Some of these results are doubtful; see the notes after them."], "products_less_reactants": {"enthalpy_at_298_K_kJ_per_mol": {"ωB97M-V": 93.6, "PBE0-D3(BJ)": 114.9, "r²SCAN-D4": 128.1, "ωB97M(2)": 114.9, "CCSD(T)": 106.0}, "agreement": "The 5 values agree on its sign. They span 35 kJ/mol, or 37% of ωB97M-V's.", "its_parts_kJ_per_mol": {"ωB97M-V electronic energy": 101.9, "spin–orbit shift": -0.8, "PBE0-D3(BJ) zero-point energy": -10.6, "heating to 298 K": 3.1}, "PBE0-D3(BJ)_entropy_at_298_K_J_per_mol_K": 149, "ωB97M-V_Gibbs_energy_at_1_bar_kJ_per_mol": {"298 K": 49, "500 K": 18, "700 K": -12}, "D3(BJ)_dispersion's_part_of_PBE0's_value_kJ_per_mol": 8.2}, "the_broken_bond_in_PBE0-D3(BJ)": {"ligand": "N2", "distances_Å": {"Rh–N": 1.937}, "bond_order": 0.57, "relaxed_force_constant_N_per_m": 210, "ligand's_intrinsic_charge_e": -0.04, "ligand's_Bader_charge_e": -0.16, "electronic_energy_to_part_the_unrelaxed_fragments_kJ_per_mol": 126, "their_relaxation_afterwards_kJ_per_mol": {"the rest": -2, "the ligand": -1}}, "ceilings_on_the_rate": {"method": "A rough ceiling, as no path was searched: the equilibrium constant, times the rate at which the two products would rejoin if every collision of hard spheres 5 Å across did so, and at most kT/h. A barrier to rejoining, a change of spin or the need to line up makes the real rate lower, perhaps by powers of ten. It's the forward rate alone, in the high-pressure limit, so a small molecule at a reactor's pressure can be far slower, and a surface far faster. The rates aren't checked against measurements, and an error of 10 kJ/mol changes one 8-fold at 300 °C. The methods share their entropies, whose error can be tenfold too, and isn't in the spread.", "200 °C": {"log10_of_the_rate_per_s": {"ωB97M-V": 7.4, "PBE0-D3(BJ)": 5.1, "r²SCAN-D4": 3.6, "ωB97M(2)": 5.1, "CCSD(T)": 6.0}, "spread_across_methods_in_powers_of_ten": 3.8, "in_ωB97M-V": {"set_by": "the products' parting", "ΔH_kJ_per_mol": 93, "log10_of_the_prefactor_of_exp(−ΔH/RT)_per_s": 17.6}}, "300 °C": {"log10_of_the_rate_per_s": {"ωB97M-V": 9.2, "PBE0-D3(BJ)": 7.2, "r²SCAN-D4": 6.0, "ωB97M(2)": 7.2, "CCSD(T)": 8.1}, "spread_across_methods_in_powers_of_ten": 3.1, "in_ωB97M-V": {"set_by": "the products' parting", "ΔH_kJ_per_mol": 92, "log10_of_the_prefactor_of_exp(−ΔH/RT)_per_s": 17.6}}, "400 °C": {"log10_of_the_rate_per_s": {"ωB97M-V": 10.4, "PBE0-D3(BJ)": 8.8, "r²SCAN-D4": 7.7, "ωB97M(2)": 8.8, "CCSD(T)": 9.5}, "spread_across_methods_in_powers_of_ten": 2.7, "in_ωB97M-V": {"set_by": "the products' parting", "ΔH_kJ_per_mol": 91, "log10_of_the_prefactor_of_exp(−ΔH/RT)_per_s": 17.5}}}, "species": [{"species": "RhCp(CO)(N2)", "name": "carbonyl(cyclopentadienyl)(dinitrogen)rhodium", "formula": "C6H5N2ORh", "spin": "singlet", "spins_tried": ["singlet", "triplet"], "starts_relaxed": {"by the learned potential": 29, "by DFT, until clearly higher": 2}, "in_PBE0-D3(BJ)": {"bonds_to_the_centre": [{"ligand": "Cp", "count": 1, "binds": "by 5 of its 5 possible donor atoms", "distances_Å": {"Rh–C": [2.164, 2.277, 2.277, 2.286, 2.286]}, "sum_of_those_bonds'_orders": 1.09, "ligand's_intrinsic_charge_e": -0.37}, {"ligand": "CO", "count": 1, "distances_Å": {"Rh–C": 1.838}, "bond_order": 1.08, "relaxed_force_constant_N_per_m": 336, "ligand's_intrinsic_charge_e": -0.12}, {"ligand": "N2", "count": 1, "distances_Å": {"Rh–N": 1.937}, "bond_order": 0.57, "relaxed_force_constant_N_per_m": 210, "ligand's_intrinsic_charge_e": -0.04}], "angles_degrees": {"C–Rh–Cp": [135], "C–Rh–N": [91], "Cp–Rh–N": [134]}, "centre's_charge_e": {"intrinsic": 0.53, "Bader": 0.52}, "dipole_moment_D": 2.4, "highest_filled_level_eV": -5.69, "orbital_gap_eV": 4.61, "zero_point_energy_kJ_per_mol": 265.1, "entropy_at_298_K_J_per_mol_K": 407, "strongest_harmonic_infrared_bands_[cm⁻¹,km/mol]": [[516, 18], [566, 28], [803, 73], [2095, 936], [2339, 441]], "atoms_Å": "Rh 0.000 0.000 0.000; C 1.334 -1.597 0.591; C 1.457 -0.622 1.635; C 0.193 -0.496 2.223; C -0.692 -1.460 1.618; C 0.026 -2.180 0.656; H 2.138 -1.935 -0.045; H 2.340 -0.053 1.875; H -0.077 0.190 3.010; H -1.727 -1.607 1.882; H -0.347 -2.979 0.036; C 0.667 0.426 -1.659; O 1.091 0.682 -2.690; N -1.373 1.358 -0.148; N -2.161 2.125 -0.213"}}, {"species": "RhCp(CO)", "name": "carbonyl(cyclopentadienyl)rhodium", "formula": "C6H5ORh", "spin": "singlet", "spins_tried": ["singlet", "triplet"], "electronic_energies_of_other_low_spins_over_this_one_kJ_per_mol": {"triplet": {"ωB97M-V": 8.7, "PBE0-D3(BJ)": 3.5, "r²SCAN-D4": 1.0, "ωB97M(2)": 16.2}}, "starts_relaxed": {"by the learned potential": 82, "by DFT, until clearly higher": 2}, "in_PBE0-D3(BJ)": {"bonds_to_the_centre": [{"ligand": "Cp", "count": 1, "binds": "by 5 of its 5 possible donor atoms", "distances_Å": {"Rh–C": [2.115, 2.259, 2.259, 2.307, 2.308]}, "sum_of_those_bonds'_orders": 1.35, "ligand's_intrinsic_charge_e": -0.33}, {"ligand": "CO", "count": 1, "distances_Å": {"Rh–C": 1.829}, "bond_order": 1.17, "relaxed_force_constant_N_per_m": 320, "ligand's_intrinsic_charge_e": -0.15}], "angles_degrees": {"C–Rh–Cp": [137]}, "centre's_charge_e": {"intrinsic": 0.49, "Bader": 0.39}, "dipole_moment_D": 2.36, "highest_filled_level_eV": -5.4, "orbital_gap_eV": 2.83, "zero_point_energy_kJ_per_mol": 239.7, "entropy_at_298_K_J_per_mol_K": 364, "strongest_harmonic_infrared_bands_[cm⁻¹,km/mol]": [[565, 19], [788, 72], [1030, 21], [1388, 12], [2065, 1076]], "atoms_Å": "Rh 0.000 0.000 0.000; C 1.709 1.435 -0.586; C 0.484 2.105 -0.661; C -0.117 2.011 0.646; C 0.835 1.415 1.550; C 1.925 1.011 0.772; H 2.392 1.267 -1.405; H 0.049 2.567 -1.531; H -1.059 2.452 0.933; H 0.705 1.276 2.610; H 2.794 0.477 1.127; C -1.739 -0.560 0.103; O -2.834 -0.896 0.172"}}, {"species": "N2", "name": "nitrogen", "formula": "N2", "smiles": "N#N", "spin": "singlet"}], "notes_on_the_results": {"doubts": ["The DFT code warned of RhCp(CO) in r²SCAN-D4 (changed spin), so that method's value is less sure.", "In ωB97M-V the triplet of RhCp(CO) is only 9 kJ/mol higher, which is too little to be sure of its spin."]}, "run_times": ["search over shapes, conformers and spins, with the learned potential OrbMol-v2, 3 runs (2 to 15 atoms): 12 to 181 s each on 4 vCPUs (AMD EPYC).", "PBE0-D3(BJ) relaxations and vibrations, in the DFT code, 2 runs (13 to 15 atoms): 445 to 498 s each on 8 vCPUs (AMD EPYC).", "single points in four functionals, with PBE0's charges and bond orders, in the DFT code, 3 runs (13 to 15 atoms): 153 to 289 s each on 8 vCPUs (AMD EPYC).", "PBE0-D3(BJ) relaxations and vibrations, in the DFT code (2 atoms): 4 s on 4 vCPUs (AMD EPYC).", "single points in four functionals, with PBE0's charges and bond orders, in the DFT code (2 atoms): 9 s on 4 vCPUs (AMD EPYC).", "PBE0 single points without and with spin–orbit coupling, in the DFT code (15 atoms): 12 s on 8 vCPUs (AMD EPYC).", "CCSD(T) in a triple-zeta basis, and MP2 in a quadruple-zeta one, in the DFT code, 2 runs (13 to 15 atoms): 193 to 485 s each on 16 vCPUs (AMD EPYC).", "PBE0 single points without and with spin–orbit coupling, in the DFT code, 2 runs (2 to 13 atoms): 3 to 126 s each on 4 vCPUs (AMD EPYC).", "CCSD(T) in a triple-zeta basis, and MP2 in a quadruple-zeta one, in the DFT code (2 atoms): 3 s on 4 vCPUs (AMD EPYC).", "PBE0-D3(BJ) single points of the two unrelaxed fragments, in the DFT code (13 atoms): 44 s on 4 vCPUs (AMD EPYC)."]}